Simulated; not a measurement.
{"reaction": "W(iBu)Cl5 → WCl5 + iBu", "what": "Loss of iBu from pentachloro(isobutyl)tungsten as a radical, in the gas", "ligands": {"iBu": "isobutyl"}, "about": "Each species is calculated as one uncharged molecule in vacuum, in its lowest form found, whatever its form in a real solid, liquid or vapour. Molecules are chosen to fill series, and some have never been made.", "series": ["Loss of X from WCl5X as a radical, in the gas"], "method": {"program": "The DFT code, in Gaussian basis sets, with all electrons and scalar relativity (X2C).", "structures": "Shapes, conformers and spins were searched with the learned potential OrbMol-v2. The lowest few of each spin were then relaxed in PBE0-D3(BJ), which also gave the harmonic vibrations. That used x2c-TZVPPall on C and H, and the energies' basis on other atoms.", "energies": "Single points on those structures, each with a search for lower electronic states, in x2c-TZVPPall (quadruple zeta from K on) with added diffuse functions, and with no counterpoise correction. Open shells are unrestricted, and so is a singlet where that lowers it. Each species has the spin that is lowest in ωB97M-V, which is the main method. ωB97M(2) is a double hybrid. Its second-order term can fail badly for a partly filled d shell, above all in the first row.", "CCSD(T)": "On restricted Hartree–Fock orbitals, in x2c-TZVPPall, plus MP2's change on going to x2c-QZVPPall with added diffuse functions. Hf to Hg instead have cc-pwCVTZ-PP and cc-pwCVQZ-PP, with core potentials. The valence is correlated, with any shells just under it, and the rest is frozen. It isn't extrapolated to a complete basis.", "thermal_terms": "An ideal gas at 1 bar, of rigid rotors with PBE0-D3(BJ)'s unscaled harmonic vibrations. The entropy of modes under about 100 cm⁻¹ is damped by Grimme's formula. Only one conformer counts, so entropies and free energies of floppy molecules are rough. All the methods share these terms, and the spin–orbit shift.", "charges_and_bond_orders": "Intrinsic charges and spin populations come from the DFT code's own form of intrinsic atomic orbitals, and bond orders are Wiberg–Mayer indices in similar orbitals.", "spin_orbit_coupling": "Its shift is that of self-consistent two-component PBE0, in a triple-zeta basis with spin–orbit core potentials on heavy atoms. A light degenerate radical has its first-order lowering instead, and a free F, Cl or Br atom has its hydride's shift plus that lowering (an atom's from the DFT code's built-in PBE atom)."}, "check_against_measurements": "On 30 measured transition metals' bond enthalpies (nearly all to F, Cl or methyl, and none of them to Zr or Hf), ωB97M-V is off by a mean of 18 kJ/mol (4.8%), and passes the marks that were set beforehand. Its changes between like molecules are 23% off, and 47 of the 49 clear ones have the right sign. The other methods' mean errors are PBE0-D3(BJ) 3.7%, r²SCAN-D4 6.2%, ωB97M(2) 5.3%, CCSD(T) 3.8% on 25. CCSD(T)'s leaves out 1 case with a free Cu atom or opposed spins, withheld by a rule made after this check showed that such values can be far off.", "check_of_the_search": "Of 139 random reactions that were searched again, with 2.5 times the effort and other random starts, 0 of 263 species and 2 of 32 saddles came out over 4 kJ/mol lower. The largest fall in a barrier was 41 kJ/mol (13%). The reaction enthalpies moved by a mean of 0.1 kJ/mol (0.04%). That leaves out 1 whose repeat hadn't ended.", "doubts": ["WCl5 has a degenerate ground state, whose spin–orbit lowering (about 13 kJ/mol to first order) is treated only roughly, and may be missed in part or wholly. Every method shares that error."], "products_less_reactants": {"enthalpy_at_298_K_kJ_per_mol": {"ωB97M-V": 86.1, "PBE0-D3(BJ)": 91.1, "r²SCAN-D4": 88.7, "ωB97M(2)": 114.6, "CCSD(T)": 107.7}, "agreement": "The 5 values agree on its sign. They span 29 kJ/mol, or 33% of ωB97M-V's.", "its_parts_kJ_per_mol": {"ωB97M-V electronic energy": 105.5, "spin–orbit shift": -8.5, "PBE0-D3(BJ) zero-point energy": -14.3, "heating to 298 K": 3.4}, "PBE0-D3(BJ)_entropy_at_298_K_J_per_mol_K": 210, "ωB97M-V_Gibbs_energy_at_1_bar_kJ_per_mol": {"298 K": 23, "500 K": -19, "700 K": -61}, "D3(BJ)_dispersion's_part_of_PBE0's_value_kJ_per_mol": 28.3}, "the_broken_bond_in_PBE0-D3(BJ)": {"ligand": "iBu", "distances_Å": {"W–C": 2.177}, "bond_order": 0.79, "relaxed_force_constant_N_per_m": 159, "ligand's_intrinsic_charge_e": 0.04, "ligand's_Bader_charge_e": -0.03, "electronic_energy_to_part_the_unrelaxed_fragments_kJ_per_mol": 240, "their_relaxation_afterwards_kJ_per_mol": {"the rest": -105, "the ligand": -24}}, "ceilings_on_the_rate": {"method": "A rough ceiling, as no path was searched: the equilibrium constant, times the rate at which the two products would rejoin if every collision of hard spheres 5 Å across did so, and at most kT/h. A barrier to rejoining, a change of spin or the need to line up makes the real rate lower, perhaps by powers of ten. It's the forward rate alone, in the high-pressure limit, so a small molecule at a reactor's pressure can be far slower, and a surface far faster. The rates aren't checked against measurements, and an error of 10 kJ/mol changes one 8-fold at 300 °C. The methods share their entropies, whose error can be tenfold too, and isn't in the spread.", "200 °C": {"log10_of_the_rate_per_s": {"ωB97M-V": 11.2, "PBE0-D3(BJ)": 10.7, "r²SCAN-D4": 10.9, "ωB97M(2)": 8.1, "CCSD(T)": 8.9}, "spread_across_methods_in_powers_of_ten": 3.1, "in_ωB97M-V": {"set_by": "the products' parting", "ΔH_kJ_per_mol": 85, "log10_of_the_prefactor_of_exp(−ΔH/RT)_per_s": 20.6}}, "300 °C": {"log10_of_the_rate_per_s": {"ωB97M-V": 12.8, "PBE0-D3(BJ)": 12.4, "r²SCAN-D4": 12.6, "ωB97M(2)": 10.2, "CCSD(T)": 10.9}, "spread_across_methods_in_powers_of_ten": 2.6, "in_ωB97M-V": {"set_by": "the products' parting", "ΔH_kJ_per_mol": 84, "log10_of_the_prefactor_of_exp(−ΔH/RT)_per_s": 20.5}}, "400 °C": {"log10_of_the_rate_per_s": {"ωB97M-V": 13.1, "PBE0-D3(BJ)": 13.1, "r²SCAN-D4": 13.1, "ωB97M(2)": 11.8, "CCSD(T)": 12.3}, "spread_across_methods_in_powers_of_ten": 1.4, "at the cap that kT/h sets": ["ωB97M-V", "PBE0-D3(BJ)", "r²SCAN-D4"]}}, "species": [{"species": "W(iBu)Cl5", "name": "pentachloro(isobutyl)tungsten", "formula": "C4H9Cl5W", "spin": "singlet", "starts_relaxed": {"by the learned potential": 32, "by DFT, until clearly higher": 2}, "in_PBE0-D3(BJ)": {"bonds_to_the_centre": [{"ligand": "iBu", "count": 1, "distances_Å": {"W–C": 2.177}, "bond_order": 0.79, "relaxed_force_constant_N_per_m": 159, "ligand's_intrinsic_charge_e": 0.04}, {"ligand": "Cl", "count": 3, "distances_Å": {"W–Cl": 2.267}, "bond_order": 0.96, "relaxed_force_constant_N_per_m": 236, "ligand's_intrinsic_charge_e": -0.23}, {"ligand": "Cl", "count": 1, "distances_Å": {"W–Cl": 2.374}, "bond_order": 0.78, "relaxed_force_constant_N_per_m": 168, "ligand's_intrinsic_charge_e": -0.33}, {"ligand": "Cl", "count": 1, "distances_Å": {"W–Cl": 2.351}, "bond_order": 0.75, "relaxed_force_constant_N_per_m": 165, "ligand's_intrinsic_charge_e": -0.36}], "angles_degrees": {"C–W–Cl": [73, 84, 85, 124, 151], "Cl–W–Cl": [78, 85, 88, 94, 97, 98, 163, 164]}, "centre's_charge_e": {"intrinsic": 1.3, "Bader": 2.4}, "dipole_moment_D": 4.58, "highest_filled_level_eV": -7.64, "orbital_gap_eV": 3.24, "zero_point_energy_kJ_per_mol": 337.5, "entropy_at_298_K_J_per_mol_K": 510, "strongest_harmonic_infrared_bands_[cm⁻¹,km/mol]": [[326, 92], [368, 52], [376, 138], [2511, 119], [3062, 41]], "atoms_Å": "W 0.000 0.000 0.000; C -0.114 0.928 -3.572; C -0.788 1.154 -2.225; C -1.690 2.382 -2.259; C -1.428 -0.064 -1.642; H 0.563 0.076 -3.558; H -0.887 0.736 -4.319; H 0.446 1.811 -3.880; H 0.074 1.462 -1.532; H -2.467 2.220 -3.008; H -2.174 2.566 -1.302; H -1.126 3.272 -2.539; H -2.443 0.062 -1.284; H -1.322 -0.975 -2.220; Cl -1.453 1.478 0.919; Cl -1.407 -1.870 0.395; Cl 1.355 -1.128 -1.426; Cl 1.686 1.625 0.211; Cl 0.852 -0.832 1.940"}}, {"species": "WCl5", "name": "tungsten pentachloride", "formula": "Cl5W", "spin": "doublet", "⟨S²⟩_in_ωB97M-V": 0.755, "starts_relaxed": {"by the learned potential": 16, "by DFT, until clearly higher": 6}, "in_PBE0-D3(BJ)": {"bonds_to_the_centre": [{"ligand": "Cl", "count": 2, "distances_Å": {"W–Cl": 2.3}, "bond_order": 0.88, "relaxed_force_constant_N_per_m": 226, "ligand's_intrinsic_charge_e": -0.32}, {"ligand": "Cl", "count": 2, "distances_Å": {"W–Cl": 2.233}, "bond_order": 1.04, "relaxed_force_constant_N_per_m": 250, "ligand's_intrinsic_charge_e": -0.21}, {"ligand": "Cl", "count": 1, "distances_Å": {"W–Cl": 2.219}, "bond_order": 1.07, "relaxed_force_constant_N_per_m": 264, "ligand's_intrinsic_charge_e": -0.18}], "angles_degrees": {"Cl–W–Cl": [89, 91, 116, 122, 177]}, "centre's_charge_e": {"intrinsic": 1.24, "Bader": 2.3}, "centre's_intrinsic_spin_population": 0.86, "dipole_moment_D": 0.67, "highest_filled_level_eV": -6.97, "orbital_gap_eV": 2.32, "zero_point_energy_kJ_per_mol": 17.0, "entropy_at_298_K_J_per_mol_K": 407, "strongest_harmonic_infrared_bands_[cm⁻¹,km/mol]": [[120, 22], [369, 156], [397, 149], [417, 9], [426, 81]], "atoms_Å": "W 0.000 0.000 0.000; Cl 0.737 0.326 -2.154; Cl -2.106 0.159 -0.725; Cl -0.787 -0.233 2.148; Cl 1.057 -1.947 0.122; Cl 0.979 1.917 0.596"}}, {"species": "iBu", "name": "isobutyl radical", "formula": "C4H9", "smiles": "[CH2]C(C)C", "spin": "doublet", "⟨S²⟩_in_ωB97M-V": 0.753}], "run_times": ["search over shapes, conformers and spins, with the learned potential OrbMol-v2, 3 runs (6 to 19 atoms): 15 to 145 s each on 4 vCPUs (AMD EPYC).", "PBE0-D3(BJ) relaxations and vibrations, in the DFT code (19 atoms): 449 s on 16 vCPUs (AMD EPYC).", "single points in four functionals, with PBE0's charges and bond orders, in the DFT code (19 atoms): 300 s on 16 vCPUs (AMD EPYC).", "PBE0-D3(BJ) relaxations and vibrations, in the DFT code, 2 runs (6 to 13 atoms): 43 to 1,772 s each on 4 vCPUs (AMD EPYC).", "single points in four functionals, with PBE0's charges and bond orders, in the DFT code, 2 runs (6 to 13 atoms): 35 to 186 s each on 4 vCPUs (AMD EPYC).", "PBE0 single points without and with spin–orbit coupling, in the DFT code (19 atoms): 63 s on 8 vCPUs (AMD EPYC).", "CCSD(T) in a triple-zeta basis, and MP2 in a quadruple-zeta one, in the DFT code (19 atoms): 45 s on one H100.", "PBE0 single points without and with spin–orbit coupling, in the DFT code, 2 runs (6 to 13 atoms): 27 to 89 s each on 4 vCPUs (AMD EPYC).", "CCSD(T) in a triple-zeta basis, and MP2 in a quadruple-zeta one, in the DFT code (6 atoms): 639 s on 16 vCPUs (AMD EPYC).", "CCSD(T) in a triple-zeta basis, and MP2 in a quadruple-zeta one, in the DFT code (13 atoms): 80 s on 8 vCPUs (AMD EPYC).", "PBE0-D3(BJ) single points of the two unrelaxed fragments, in the DFT code (6 atoms): 34 s on 8 vCPUs (AMD EPYC)."]}